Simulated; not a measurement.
{"formula": "Y3Ni4Ge2Si2", "space_group": "Immm", "property": "optical response and colour of a metal", "method": {"name": "r²SCAN", "program": "dft", "known_error": "In our tests on 21 metals, its reflectance near 633 nm missed the measured one by 4 percentage points in the median, but by 19 to 28 in copper, TiN and AuAl₂, and in an earlier test by 38 in VN."}, "notes": ["The spectrum is that of independent particles, without local fields or spin–orbit coupling. The free electrons' damping isn't calculated, but taken as 0.1 eV. The transitions between bands are smeared by 0.1 eV, and their lifetimes, which would smooth peaks and dips, are left out.", "A reflectance is a flat surface's at normal incidence, and the colour is that of its mirror reflection in daylight. They and ε are means over polarisations. The film is free-standing and has that mean ε, and the sunlight is AM1.5G. The sphere is far smaller than the wavelength, and a value for a range is a mean over photon energy.", "The lowest plasmon is taken as the first energy at which ε₁ rises through zero with an ε₂ under 2, or under 5 if that zero is sharp. The strongest peak of energy loss can lie far higher. Over 8 eV ε₁ often grazes zero, so the plasmon can be many eV wide, and another zero could have counted. Its energy hasn't been tested against measurement."], "values": {"unscreened_plasma_energy_of_free_electrons_eV": 2.84, "least_unscreened_plasma_energy_over_polarisations_eV": 2.22, "polarisation_of_plasmon_and_onset": "along a", "lowest_plasmon_eV": 16.47, "interband_onset_eV": null, "reflectance_percent": {"450 nm": 47, "550 nm": 45, "633 nm": 47, "650 nm": 48}, "permittivity_at_633_nm": {"ε1": 6.8, "ε2": 17}, "interband_ε2": {"0.5 eV": 26, "0.75 eV": 21, "1 eV": 22, "1.25 eV": 21, "1.5 eV": 16, "2 eV": 17, "3 eV": 14, "5 eV": 9.2}, "colour_CIELAB": {"L*": 73, "a*": 2, "b*": -1, "C*": 2}, "sunlight_absorbed_by_an_opaque_piece_percent": 52, "daylight_through_a_10_nm_film_percent": 27, "width_of_hyperbolic_range_eV": 0.0, "absorption_of_a_small_sphere_in_water_um2_per_um3": {"400 to 700 nm": 13, "700 to 1350 nm": 5.5}, "mean_interband_ε2_from_800_to_2500_nm": 21}, "structure": {"cell": {"a": 4.006, "b": 6.61, "c": 13.486}, "sites": [["Y", "2a", 0, 0, 0], ["Y", "4j", 0.5, 0, 0.3706], ["Ni", "8l", 0, 0.3048, 0.3162], ["Ge", "4h", 0, 0.1941, 0.5], ["Si", "4i", 0, 0, 0.2178]], "relaxed_in": "r²SCAN", "starting_structure": "a calculated one from the Open Quantum Materials Database"}, "ground_state": {"method": "r²SCAN", "program": "dft", "energy_above_hull_meV_per_atom": 47, "magnetic_order": "none"}, "notes_on_the_results": {"notes": ["The free electrons' plasma energy is 2.84 eV (3.4 along a, 2.8 along b and 2.2 along c). The plasmon is given for light polarised along a, where the crystal conducts best. That polarisation's ε₁ first rises through zero at 0.77 eV, but with an ε₂ of 21 that is too damped to count as a plasmon. The lowest zero that is sharp, or has little loss, is the plasmon at 16.47 eV.", "For light polarised along a, the ε₂ of the transitions between bands is already over 1 at 0.3 eV, the lowest energy that is looked at, so no onset is given. A clear window, in which it stays under 1 just above the plasmon, is looked for only where the plasmon lies under 5 eV.", "At 633 nm, depending on the polarisation, it reflects 49% along a, 44% along b and 48% along c, a contrast of 5 points.", "The absorption of a small sphere of it in water has no strong, clear peak between 0.5 and 5 eV, but rises to 46 μm² per μm³ by 5 eV. The sphere's plasmon needs ε₁ near −3.5 and a small ε₂.", "From 3.96 eV to 4.86 eV, ε₁ is negative for one polarisation and positive for another, and that is the widest of several such stretches. But to count as hyperbolic it has to be larger in size than ε₂ in both, and no such range is 0.05 eV wide. Within that stretch it comes nearest at 4.32 eV, where ε is 1.9 + 8.6i along a, 2.2 + 9.6i along b and −2.1 + 9.1i along c."]}, "run_times": {"this_property": ["r²SCAN single point with independent-particle optics (11 atoms, 432 k-points, 161 bands, k·p interpolation between the k-points): 4.4 min on 4 vCPUs (AMD EPYC)."]}}